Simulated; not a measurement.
{"formula": "Ba5Mn3O12F", "space_group": "P6_3/m", "property": "electronic permittivity and Born charges", "method": {"name": "HSE06 perturbation theory, with the ions held, on the structure from r²SCAN+U (U = 1.7 eV on Mn), in its magnetic order and averaged over that order's domains", "program": "dft", "known_error": "In our tests of HSE06 on 15 magnetic insulators, beside four in which it gave no value or didn't finish, the electronic permittivity was typically 6% from the measured one, and no crystal's mean error was much over 10%, except in two compounds of Eu, whose values were 20 and 51% too high."}, "notes": ["The indices and the reflectance, at normal incidence, hold well below the gap and above the vibrations, and the polarisability is by Clausius and Mossotti's relation. A single permittivity is a mean over directions, and the single index and the reflectance follow from the mean electronic permittivity. The principal indices are listed lowest first, and the birefringence is their spread.", "Tensors have x along a and y in the plane of a and b, and a Born tensor is that of the atom at its site's listed position, with a row for each direction of the field. An element's sites are numbered in the structure's order.", "The structure's stability wasn't tested in HSE06.", "The remaining notes are on the crystal's structure and ground state.", "In our tests on oxides, the gap in r²SCAN with a U missed measured ones by 0.5 eV on average, and was about as often too wide as too narrow.", "r²SCAN+U can choose the wrong magnetic order, or give one to a crystal that really has none."], "caution": "The crystal's structure or ground state is in some doubt; see the notes after the results.", "structure": {"cell": {"a": 10.369, "c": 7.874}, "sites": [["Ba", "4f", "1/3", "2/3", 0.0013], ["Ba", "6h", 0.2566, 0.0166, 0.25], ["Mn", "6h", 0.0335, 0.6325, 0.25], ["O", "6h", 0.1248, 0.5351, 0.25], ["O", "6h", 0.4811, 0.3276, 0.25], ["O", "12i", 0.0919, 0.7449, 0.0781], ["F", "2a", 0, 0, 0.25]], "relaxed_in": "r²SCAN+U (U = 1.7 eV on Mn)", "starting_structure": "a calculated one from the Materials Project"}, "values": {"electronic_permittivity": 3.31, "refractive_index": 1.82, "principal_refractive_indices": [1.808, 1.825, 1.825], "birefringence": 0.017, "reflectance_below_the_gap": 0.084, "electronic_polarisability_Å3_per_formula_unit": 38.1, "electronic_permittivity_tensor": [[3.33, 0, 0], [0, 3.33, 0], [0, 0, 3.27]], "born_charges_e": [{"site": "Ba1", "mean": 2.78, "tensor": [[2.7, 0.22, 0], [-0.22, 2.7, 0], [0, 0, 2.92]]}, {"site": "Ba2", "mean": 2.84, "tensor": [[2.74, -0.2, 0], [0.02, 3.08, 0], [0, 0, 2.7]]}, {"site": "Mn", "mean": 3.32, "tensor": [[3.69, 0.4, 0], [0.44, 3.14, 0], [0, 0, 3.12]]}, {"site": "O1", "mean": -1.82, "tensor": [[-2.59, 0.63, 0], [0.59, -1.72, 0], [0, 0, -1.15]]}, {"site": "O2", "mean": -2.07, "tensor": [[-3.26, 0.86, 0], [0.87, -1.61, 0], [0, 0, -1.33]]}, {"site": "O3", "mean": -1.82, "tensor": [[-1.18, -0.11, -0.03], [-0.12, -1.75, 0.71], [-0.08, 0.82, -2.54]]}, {"site": "F", "mean": -1.44, "tensor": [[-1.84, -0.11, 0], [0.11, -1.84, 0], [0, 0, -0.65]]}]}, "ground_state": {"method": "r²SCAN+U", "program": "dft", "energy_above_hull_meV_per_atom": 0, "magnetic_order": "ferrimagnetic", "kind_of_order_is_decided_in_this_method": false}, "notes_on_the_results": {"notes": ["The remaining notes are on the crystal's structure and ground state.", "The magnetic order is undecided, since the lowest states are too close to rank with confidence."]}, "run_times": {"this_property": ["HSE06 single point (42 atoms, 12 k-points, spin-polarised): 29 min on 16 vCPUs (Intel Xeon).", "HSE06 DFPT permittivity and Born charges with their ground state (42 atoms, 12 k-points, further k-points of its own for the field's response, spin-polarised): 29 min on 32 vCPUs (Intel Xeon).", "Together these used 23 vCPU-hours."]}}